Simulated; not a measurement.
{"formula": "LiAcPuO6", "space_group": "P312", "property": "spin–orbit splittings at the band edges", "method": {"name": "r²SCAN with spin–orbit coupling", "program": "dft", "known_error": "In our tests on 11 semiconductors with no atom heavier than tellurium, r²SCAN's split-off energies were typically 5% under the measured ones (in Carrier and Wei, arXiv:cond-mat/0403409), while its gaps are usually too narrow, and its spin splittings have had only one test against measurement (Sakano et al., arXiv:1205.3005)."}, "notes": ["The bands, and so the gap, were made self-consistent with spin–orbit coupling, with no atom moved.", "Coordinates of k are in the reciprocal axes of the conventional cell.", "The remaining notes are on the crystal's structure and ground state.", "The ground state's two gaps alone don't show whether spin–orbit coupling has inverted the bands.", "Where empty 5f levels set the gap, that in r²SCAN can be far narrower than a hybrid functional's, and we haven't tested it against measurement.", "With spin–orbit coupling a gap in r²SCAN is usually too narrow, unless the bands are inverted, so it needn't be nearer the real one than the gap without."], "caution": "Some of these results are doubtful; see the notes after them.", "structure": {"cell": {"a": 5.34, "c": 5.359}, "sites": [["Li", "1a", 0, 0, 0], ["Ac", "1d", "1/3", "2/3", 0.5], ["Pu", "1e", "2/3", "1/3", 0], ["O", "6l", 0.3548, 0.0474, 0.2093]], "relaxed_in": "r²SCAN", "starting_structure": "a calculated one from the Alexandria database"}, "values": {"r²SCAN_gap_without_the_coupling_eV": 0.4, "r²SCAN_gap_with_the_coupling_eV": 0.16, "valence_top_at": "near k = (0.18, 0, 0)", "conduction_bottom_at": "near k = (0, 0, 0.15)", "valence_spin_splitting_meV": 230, "conduction_spin_splitting_meV": 44, "conduction_spin_splitting_coefficient_α_eV_Å": 0.18}, "ground_state": {"method": "r²SCAN", "program": "dft", "energy_above_hull_meV_per_atom": 138, "magnetic_order": "none"}, "notes_on_the_results": {"notes": ["r²SCAN's gap with the coupling, 0.16 eV, is well under HSE06's with spin–orbit coupling, 1.76, which can make the spin splittings many times too large.", "Without the coupling, the valence edge at Γ has three levels within 615 meV. With it, the second pair of levels there lies 536 meV lower than the first, and the third 780 meV lower. The closest fit to one threefold level has a split-off energy of 320 meV. That doesn't count as a value, since levels so far apart may be unrelated, and fit by chance.", "Without the coupling, the conduction edge isn't a threefold level that lies clear of the other bands, so it gets no split-off energy.", "Spins at the valence edge: the band's two branches lie 234 meV apart. The edge is a valley away from the k-points at which time reversal makes them meet, so it has no linear coefficient. Of such points the band comes nearest to the edge at Γ, 60 meV lower, near which its branches part by 2αk, with α of 0.53 eV Å across [0 0 1] and 0.33 along it.", "Spins at the conduction edge: the band's two branches lie 44 meV apart. The edge lies 0.171 Å⁻¹ from Γ, where time reversal makes them meet, and 16 meV lower than the band there. Near Γ they part by 2αk, with a linear coefficient α of 0.18 eV Å along [0 0 1] and next to nothing across it. The spins keep mostly to one axis, along [0 0 1]. Their component along it makes up 98% of their squared length, with each direction of k weighted by its splitting squared. Rashba's pattern makes up 0% of the spins' squared length, with the same weights."]}, "run_times": {"this_property": ["r²SCAN+SOC single point with band energies (9 atoms, 5×5×5 k-mesh, with a search for the band edges over many further k-points): 67 s on 16 vCPUs (Intel Xeon)."]}}